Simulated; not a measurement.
{"formula": "CuInS2", "space_group": "I-42d", "property": "relaxed structure and ground state", "method": {"name": "AM05", "program": "VASP 6.6.1", "in_general": "The crystal is relaxed with density functional theory in VASP, a plane-wave PAW code, using AM05, a GGA functional, with spin. DFT starts from a learned potential's guess (PET-MAD or PET-OMat) where that lies near the starting structure, and from the starting structure too where the guess goes far. A few collinear magnetic orders are tried wherever a moment survives, and the relaxation keeps the starting symmetry unless such an order lowers it. All this is at 0 K, for perfectly ordered crystals, without zero-point energy, spin–orbit coupling, a Hubbard U or long-range dispersion forces. VASP gives the energies, forces and stresses, and our own optimiser moves the atoms and the cell, with the stress corrected for the finite cutoff."}, "structure": {"cell": {"a": 5.498, "c": 11.056}, "sites": [["Cu", "4a", 0, 0, 0], ["In", "4b", 0, 0, 0.5], ["S", "8d", 0.2185, 0.25, 0.125]], "relaxed_in": "AM05", "starting_structure": "a measured one from the Crystallography Open Database", "before_relaxation": {"space_group": "I-42d", "cell": {"a": 5.523, "c": 11.12}, "sites": [["Cu", "4a", 0, 0, 0], ["In", "4b", 0, 0, 0.5], ["S", "8d", 0.214, 0.25, 0.125]]}}, "values": {"volume_Å3_per_atom": 20.89, "density_g_per_cm3": 4.82, "band_gap_eV": 0.08, "least_direct_gap_eV": 0.08, "magnetic_order": "none"}, "measured": ["Measured at an unlisted temperature: a = 5.523 Å and c = 11.120 Å (Brandt et al., Solid State Communications, 1973; COD 9009929). The relaxed volume is 1.5% smaller. In the measured cell, the relaxed fractional coordinates put every atom within 0.03 Å of its measured place."], "notes_on_the_results": {"notes": ["Relaxed CuInS₂: space group I-42d, 8 atoms in the primitive cell, 20.89 Å³ per atom, 4.82 g/cm³", "Neighbours: Cu has 4 S at 2.29 Å [CuS₄ tetrahedron]. In has 4 S at 2.49 Å [InS₄ tetrahedron]. S has 2 Cu at 2.29 Å and 2 In at 2.49 Å. The shortest Cu–In distance is 3.89 Å, Cu–Cu 3.90 Å and In–In 3.90 Å.", "Elemental S couldn't be calculated in AM05, so there is no formation energy.", "Magnetism: no moments. No lower state came from starting with parallel spins.", "Band gap (AM05): 0.08 eV, direct, at Γ."]}, "run_times": {"this_calculation": ["VASP, AM05 single point, 4 runs (8 atoms): from 25 s (32 k-points, spin-polarised, light settings) to 62 s (147 k-points, spin-polarised, light settings) on 16 vCPUs (AMD EPYC), summing to 2.6 min.", "The learned potential PET-OMat, finite-difference Hessian to precondition DFT's relaxation (8 atoms): 11 s on 4 vCPUs (AMD EPYC).", "VASP, AM05 relaxation (8 atoms, 147 k-points, 3 steps): 1.7 min on 16 vCPUs (AMD EPYC).", "VASP, AM05 single point with band energies (8 atoms, 245 k-points, bands at 96 k-points): 56 s on 16 vCPUs (AMD EPYC).", "Together these used 86 vCPU-minutes."]}}